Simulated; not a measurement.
{"material": "amorphous Ge₄₄Sb₁₉Se₃₇", "nominal_atomic_percent": {"Ge": 44.0, "Sb": 19.0, "Se": 37.0}, "how_its_cells_were_made": "A learned potential (a NEP) cooled 6 melts of about 100 atoms (starting temperature 1200 K) at 0.7 K/ps, under 0.3 GPa, and another, PET-MAD, annealed them. VASP, in r²SCAN+rVV10 without spin, then relaxed each glass's atoms and volume at 0 K. The melts were cooled under a load, which was chosen to bring six trial glasses near their measured densities. So fast a quench leaves more disorder than a real glass has, and the composition may really crystallise or unmix.", "cells": 6, "density": {"method": "The volume that VASP's r²SCAN+rVV10 gave after the learned potential's quench.", "known_error": "It was about 4% under the measured density in 32 chalcogenide glasses and films.", "g_per_cm3": 5.19}, "thermal_conductivity": {"method": "Calculated by the harmonic theory of Allen and Feldman, in r²SCAN+rVV10 without spin, by our plane-wave PAW DFT code. That relaxed each cell's atoms again at its volume, to 0.003 eV/Å, and found its force constants by perturbation theory, at 300 eV and Γ. They were interpolated to 4×4×4 wavevectors. The long-ranged forces of the Born charges are left out in every cell, and the levels there are smeared by 0.05 eV. A mode's diffusivity sums its couplings to the others by the heat flux, and we gave that sum's delta function a Gaussian's standard deviation of 0.38 to 0.43 meV, which is four spacings of the lower half of the modes. The modes have Bose–Einstein statistics, and the structure is frozen at every temperature. Anharmonicity, the long free paths of sound waves, any electrons' heat and a film's interfaces are left out.", "known_error": "It usually reads low, and it failed its check on changes. For about 35 chalcogenide glasses and films at room temperature, it gave a median of about 0.75 of the measured value, and 0.6 to 1.15 for eight in ten. Most bulk selenides read about 0.7, as did Ge₂Sb₂Te₅, the best-measured film, while one laboratory's films and two Te-rich glasses mostly read high. It followed the changes among bulk Ge–Ga–Se glasses, but among like tellurides it did worse than assuming none. Other temperatures are unchecked, and many such glasses soften or crystallise below 600 K.", "numerical_tests": "In tests on about ten chalcogenide cells, another k-point moved the value at 300 K by up to 4%, and the recommended 500 eV by about 1% at most. Leaving out the Born charges' forces lowered it by 2 to 6%. VASP's force constants, with our own sum, gave 7% more in one cell. Twice the atoms moved GeSe₂'s by −1 ± 3%.", "at_300_k_w_per_m_k": 0.195, "its_standard_error_over_the_cells": 0.006, "by_cell_at_300_k_w_per_m_k": {"1": 0.212, "2": 0.175, "3": 0.195, "4": 0.197, "5": 0.183, "6": 0.205}, "thermal_diffusivity_at_300_k_mm2_per_s": 0.133, "by_temperature_w_per_m_k": {"100 K": 0.175, "150 K": 0.186, "200 K": 0.191, "250 K": 0.193, "300 K": 0.195, "400 K": 0.196, "500 K": 0.197, "600 K": 0.197}, "notes_on_the_results": {"cautions": ["Cell 5: Its response to a field was very uneven, or off by over 10% by the program's estimate, so it was run again without the field."]}}, "minimum_thermal_conductivity": {"method": "Cahill and Pohl's formula, for comparison, with the speeds of sound from Voigt's averages of VASP's r²SCAN+rVV10 elastic constants. For those a learned potential proposed how the ions follow a strain.", "known_error": "It reads high. For about 35 chalcogenides, the value at 300 K was a median 1.3 times the measured one, and 1.1 to 2.1 for eight in ten. Such cells' Young's moduli average about 14% under the measured ones, so the speeds are probably a little low.", "longitudinal_and_transverse_speeds_km_per_s": [2.93, 1.65], "at_300_k_w_per_m_k": 0.38, "at_high_temperature_w_per_m_k": 0.39}, "thermodynamics": {"method": "Our harmonic sums over the same r²SCAN+rVV10 modes of our DFT code, at constant volume.", "known_error": "They weren't checked against measurements. They leave out anharmonicity, expansion, the glass transition and the configurational entropy.", "heat_capacity_j_per_g_k": {"100 K": 0.211, "150 K": 0.25, "200 K": 0.268, "250 K": 0.277, "300 K": 0.283, "400 K": 0.288, "500 K": 0.291, "600 K": 0.292}, "vibrational_entropy_at_300_k_j_per_k_and_mole_of_atoms": 40.8, "zero_point_energy_mev_per_atom": 25.5}, "vibrations": {"method": "Our sums over the same harmonic r²SCAN+rVV10 modes and Allen–Feldman diffusivities of our DFT code, with the cells pooled. A participation ratio is 1 where all atoms share a mode's energy equally.", "known_error": "They weren't checked against measurements. In four cells of various glasses, VASP's wavenumbers agreed within about 5 cm⁻¹ (root mean square). So small a cell describes the lowest band poorly, and overstates a localised mode's participation ratio.", "columns": ["per cent of the modes", "their mean diffusivity in mm²/s", "per cent of the conductivity at 300 K", "their mean participation ratio at Γ"], "by_wavenumber_per_cm": {"0 to 20": [1.1, 0.836, 7.1, 0.27], "20 to 40": [6.4, 0.363, 18.3, 0.43], "40 to 60": [10.9, 0.259, 22.2, 0.47], "60 to 80": [12.3, 0.203, 19.6, 0.49], "80 to 100": [11.2, 0.15, 13.1, 0.46], "100 to 120": [7.2, 0.102, 5.7, 0.36], "120 to 140": [5.5, 0.078, 3.3, 0.28], "140 to 160": [6.0, 0.053, 2.4, 0.23], "160 to 180": [6.4, 0.051, 2.4, 0.22], "180 to 200": [6.7, 0.036, 1.8, 0.19], "200 to 220": [6.9, 0.03, 1.5, 0.16], "220 to 240": [6.3, 0.023, 1.1, 0.16], "240 to 260": [6.3, 0.021, 0.9, 0.13], "260 to 280": [4.4, 0.015, 0.4, 0.09], "280 to 300": [2.3, 0.007, 0.1, 0.05], "300 to 320": [0.2, 0.001, 0.0, 0.03]}}, "run_times": ["r²SCAN+rVV10 relaxation, perturbation theory and Allen–Feldman sums in our DFT code, 6 runs (97 to 103 atoms): 651 to 1,103 s each on 16 vCPUs (AMD EPYC).", "r²SCAN+rVV10 relaxation, perturbation theory with a field and Allen–Feldman sums in our DFT code (97 atoms): 966 s on 16 vCPUs (AMD EPYC)."]}